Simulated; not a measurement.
{"formula": "CaMgS2", "space_group": "R-3m", "property": "dielectric response", "method": {"name": "r²SCAN perturbation theory, at 0 K", "program": "dft", "known_error": "In our tests against measurements, in r²SCAN, electronic permittivities of main-group and closed-shell compounds were typically 4% too high (65 crystals), and static ones under 20 were 4% off (85, mostly measured at room temperature)."}, "notes": ["The indices and the reflectance, at normal incidence, hold well below the gap and above the vibrations, and the polarisability is by Clausius and Mossotti's relation. A single permittivity is a mean over directions, and the single index and the reflectance follow from the mean electronic permittivity. The principal indices are listed lowest first, and the birefringence is their spread.", "Tensors have x along a and y in the plane of a and b, and a Born tensor is that of the atom at its site's listed position, with a row for each direction of the field.", "The listed frequencies are harmonic, at Γ and transverse, with each degenerate set given once. Stability away from Γ wasn't calculated.", "The remaining notes are on the crystal's structure and ground state.", "The gap in r²SCAN is typically 20 to 30% too narrow, by our tests."], "caution": "Some of these results are doubtful; see the notes after them.", "structure": {"cell": {"a": 3.855, "c": 18.884}, "sites": [["Ca", "3a", 0, 0, 0], ["Mg", "3b", 0, 0, 0.5], ["S", "6c", 0, 0, 0.2431]], "relaxed_in": "r²SCAN", "starting_structure": "a calculated one from the Materials Project"}, "values": {"static_permittivity": 12.7, "electronic_permittivity": 4.8, "ionic_permittivity": 7.89, "refractive_index": 2.19, "principal_refractive_indices": [2.189, 2.189, 2.197], "birefringence": 0.008, "reflectance_below_the_gap": 0.139, "electronic_polarisability_Å3_per_formula_unit": 10.8, "static_permittivity_tensor": [[12.7, 0, 0], [0, 12.7, 0], [0, 0, 12.6]], "electronic_permittivity_tensor": [[4.79, 0, 0], [0, 4.79, 0], [0, 0, 4.83]], "born_charges_e": [{"site": "Ca", "mean": 2.33, "tensor": [[2.29, 0, 0], [0, 2.29, 0], [0, 0, 2.43]]}, {"site": "Mg", "mean": 2.33, "tensor": [[2.37, 0, 0], [0, 2.37, 0], [0, 0, 2.25]]}, {"site": "S", "mean": -2.33, "tensor": [[-2.33, 0, 0], [0, -2.33, 0], [0, 0, -2.34]]}], "infrared_active_frequencies_cm-1": [172, 232, 233, 317], "permittivity_that_each_adds": [0.21, 2.56, 5.08, 0.03], "other_optical_frequencies_cm-1": [196, 290], "highest_polar_longitudinal_frequency_cm-1": 379}, "ground_state": {"method": "r²SCAN", "program": "dft", "energy_above_hull_meV_per_atom": 28, "magnetic_order": "none"}, "notes_on_the_results": {"notes": ["The k-mesh may be coarse for the vibrations. It wasn't refined further, since a small error in their forces would change the static permittivity by under 4%.", "Of the 7.89 that the ions add to the mean permittivity, 5.08 comes from the vibration at 233 cm⁻¹ (kinetic energy 50% S, 28% Ca and 22% Mg) and 2.56 from that at 232 cm⁻¹ (50% S, 31% Ca and 18% Mg). The lowest vibration that adds 0.1 or more is at 172 cm⁻¹ (60% Mg and 40% Ca), and adds 0.21. The polar vibrations' mean frequency, weighted by what each adds and taken over inverse squares, is 230 cm⁻¹.", "The lowest optical vibration's kinetic energy is 60% Mg and 40% Ca, and the highest one's 63% Mg and 37% Ca.", "The structure's symmetry forbids piezoelectricity."]}, "run_times": {"this_property": ["r²SCAN DFPT Γ-point phonons, permittivity and Born charges with their ground state (4 atoms, 108 k-points, further k-points of its own for the field's response): 11 s on 4 vCPUs (AMD EPYC)."]}}